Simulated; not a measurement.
{"material": "AlN with Sc on 45.8% of the cation sites, stress-free", "series": ["AlN with n Sc on cation sites, in a cell of 48 formula units, stress-free: the number n changes"], "method": "Plane-wave PAW DFT in our DFT code, with static nuclei, in a neutral periodic cell of 48 formula units, Al26Sc22N48. Structures were searched with the learned potential PET-MAD, which also proposed the steps, and relaxed on r²SCAN+rVV10's forces at the k-point (¼, ¼, ¼). Values in r²SCAN, PBEsol and LDA are each relaxed again in that functional, on its own lattice, and HSE06's are single points on the r²SCAN+rVV10 structures. Energies, gaps and charges are taken on four k-points that include Γ, after a search for lower electronic states, which also tries spin in the main method, and in the others if the gap is narrow. A gap is between the last filled and the first empty level there, a defect's included. The smooth cutoff is centred at 570 eV, or 510 eV in HSE06. The cell's size and c/a are free, and it keeps its hexagonal shape. The cations are in one fixed quasi-random arrangement. Coordinations are Hoppe's effective ones, with their weighted bond lengths. The dopants' and vacancies' sites aren't searched again in the reversed state, so it can differ in energy. Uniform reversal is a climbing elastic band on which the columns of atoms along c are held in step. The atoms are otherwise free. A barrier is its top over the starting state. That top wasn't tested for a second unstable direction, so a lower way may lie beside it. The polarisation is half the charge that a reversal moves along c, by Berry phases. Those phases, and the images' and the reversed state's energies, are at (¼, ¼, ¼). The steepest slope is the field along c at which the band's own path would run downhill throughout. Nothing is relaxed in a field, so it only estimates the intrinsic coercive field. Real films switch by nuclei and moving walls, at lower fields. The free path holds no atoms, and its barrier depends on the cell's size. It was searched with PET-MAD, on which its way between the saddles rests. The other methods have only the saddle that is highest in the main one.", "known_errors": ["The checks against measurements give mean differences, for r²SCAN+rVV10 unless another method is named. Our marks were set beforehand. A value's is in brackets, and changes between compositions or stresses have to be within 50% of their size, with 80% going the right way.", "The polarisation, against the remanent one of AlScN, AlBN, AlYN, AlGdN, GaScN and ZnMgO films: 7% off on 15 values (mark 10%); the changes are 37% off; 6 of 6 go the right way. This met our marks.", "The steepest slope of a uniform reversal's energy against its polarisation, in stress-free cells, against alloy films' coercive fields: 4.0 times as large on 9 values (mark 50%). This missed our marks. In clamped AlScN it's 6 times. Films switch by nuclei and moving walls.", "That slope's relative changes, against those of coercive fields: the changes are 39% off; 12 of 14 go the right way. This met our marks.", "Barriers have no measured values. Other dopants weren't checked, nor the effects of vacancies.", "VASP's r²SCAN+rVV10 differs by 1% on 6 barriers (of 228 meV per formula unit on average).", "In undoped crystals, on 24 barriers (of 409 meV per formula unit on average), the differences from the RPA are 3% for r²SCAN+rVV10, 4% for r²SCAN, 8% for PBEsol, 4% for LDA and 2% for HSE06.", "The free path is searched twice, the second time harder, and the lower sound one is kept. ", "Our DFT code warns that the Berry phases' mesh is coarse, but 2×2×4 k-points changed 7 polarisations by 0.2% at most.", "Another quasi-random arrangement of the dopants changed 12 uniform barriers by 4% on average, and 19 meV per formula unit at most."], "doubts": ["Some of these results are doubtful; see the notes after them."], "starting_state": {"r²SCAN+rVV10": {"a_A": 3.341, "c_A": 4.919, "c_over_a": 1.473, "mean_u": 0.408, "least_and_most_buckling_of_a_column_A": [0.28, 0.57], "volume_per_cation_site_A3": 23.77, "by_element": {"Al": {"coordination": 4.0, "bond_A": 1.914, "bader_charge_e": 2.49}, "Sc": {"coordination": 4.0, "bond_A": 2.082, "bader_charge_e": 1.88}, "N": {"coordination": 3.8, "bond_A": 1.973, "bader_charge_e": -2.21}}}, "gap_eV": {"r²SCAN+rVV10": 3.23, "HSE06": 4.07}}, "uniform_reversal": {"by the layered hexagonal structure": {"motion": "Each buckled layer flattens, and buckles the other way.", "barrier_meV_per_formula_unit": {"r²SCAN+rVV10": 28.0, "r²SCAN": 36.5, "HSE06": 27.3}, "polarisation_uC_per_cm2": {"r²SCAN+rVV10": 94.1, "r²SCAN": 97.1, "PBEsol": 84.2}, "steepest_slope_as_a_field_there_and_back_MV_per_cm": {"r²SCAN+rVV10": [5.0, 5.7], "r²SCAN": [6.0, 6.6], "PBEsol": [2.7, 2.5]}, "reversed_state's_energy_meV_per_formula_unit": {"r²SCAN+rVV10": -2.4, "r²SCAN": -2.2, "PBEsol": -1.9}, "r²SCAN+rVV10": {"anions'_mean_travel_against_the_cations_A": 0.905, "effective_charge_of_an_anion_over_that_travel_e": -3.08, "images": {"charge_switched_uC_per_cm2": [0.0, 7.3, 16.5, 28.0, 42.6, 57.2, 97.3, 131.0, 146.9, 160.9, 171.9, 181.0, 188.2], "energy_meV_per_formula_unit": [0.0, 2.4, 8.6, 16.9, 24.2, 26.6, 21.5, 27.5, 24.4, 16.2, 7.1, 0.2, -2.4], "largest_force_left_eV_per_A": 0.05}}, "top": {"r²SCAN+rVV10": {"a_A": 3.452, "c_A": 4.443, "c_over_a": 1.287, "mean_u": 0.5334, "least_and_most_buckling_of_a_column_A": [-0.19, -0.09], "volume_per_cation_site_A3": 22.92, "by_element": {"Al": {"coordination": 4.2, "bond_A": 1.955, "bader_charge_e": 2.5}, "Sc": {"coordination": 4.6, "bond_A": 2.114, "bader_charge_e": 1.88}, "N": {"coordination": 4.2, "bond_A": 2.016, "bader_charge_e": -2.22}}}, "gap_eV": {"r²SCAN+rVV10": 1.8, "HSE06": 2.59}}}}, "lowest_free_path_found": {"search": "PET-MAD relaxed 10 paths, towards 1 reversed state. The one that was kept, by its r²SCAN+rVV10 top, began as the route by the layered hexagonal structure, taken as a moving front. It has 3 high summits in PET-MAD, of which r²SCAN+rVV10 refined 1.", "barrier_meV_per_formula_unit": {"r²SCAN+rVV10": 21.0, "PBEsol": 2.7, "HSE06": 20.4}, "r²SCAN+rVV10": {"barrier_eV_per_cell": 1.01, "barrier_over_the_lowest_uniform_one": 0.75, "columns_at_the_top": {"under a fifth of the way": 0, "on their way": 24, "over four fifths of the way": 0}}, "top": {"r²SCAN+rVV10": {"a_A": 3.456, "c_A": 4.429, "c_over_a": 1.282, "mean_u": 0.5277, "least_and_most_buckling_of_a_column_A": [-0.27, 0.03], "volume_per_cation_site_A3": 22.9, "by_element": {"Al": {"coordination": 4.2, "bond_A": 1.956, "bader_charge_e": 2.5}, "Sc": {"coordination": 4.7, "bond_A": 2.121, "bader_charge_e": 1.88}, "N": {"coordination": 4.3, "bond_A": 2.02, "bader_charge_e": -2.22}}}, "gap_eV": {"r²SCAN+rVV10": 1.69, "HSE06": 2.49}}}, "changes": {"from": "AlN, stress-free", "the barrier to uniform reversal by the layered hexagonal structure, in meV per formula unit": {"r²SCAN+rVV10": -198.2, "r²SCAN": -198.3, "HSE06": -196.3, "methods_agree_on_the_sign": "yes among these, but the wurtzite phase isn't kept in LDA"}, "the barrier on the lowest free path found, in meV per formula unit": {"r²SCAN+rVV10": -74.0, "PBEsol": -89.8, "HSE06": -71.6, "methods_agree_on_the_sign": "yes among these, but the wurtzite phase isn't kept in LDA, and there is no value in r²SCAN"}, "the polarisation that reverses by the layered hexagonal structure, in μC/cm²": {"r²SCAN+rVV10": -40.9, "r²SCAN": -37.6, "PBEsol": -49.6, "methods_agree_on_the_sign": "yes among these, but the wurtzite phase isn't kept in LDA"}}, "r²SCAN+rVV10_structure_at_the_top_by_the_layered_hexagonal_structure": {"cell_A": [[10.355, 0.0, 0.0], [0.0, 11.957, 0.0], [0.0, 0.0, 8.886]], "fractional_positions": {"Al": "0.9976 0.0077 0.9544; 0.1559 0.2469 0.9572; 0.9920 0.0025 0.4784; 0.1614 0.2467 0.4763; 0.9943 0.1678 0.7097; 0.1523 0.4135 0.7077; 0.9964 0.6678 0.2188; 0.9909 0.5004 0.4663; 0.9920 0.6654 0.7130; 0.1613 0.9227 0.7093; 0.3342 0.1719 0.2148; 0.5016 0.4150 0.2156; 0.5027 0.2513 0.4647; 0.5075 0.9206 0.2123; 0.5090 0.9199 0.7218; 0.8349 0.2502 0.9541; 0.6748 0.9966 0.4703; 0.8349 0.2508 0.4805; 0.6724 0.1634 0.7075; 0.8354 0.4172 0.7092; 0.6726 0.4975 0.9587; 0.8361 0.9134 0.2229; 0.6707 0.4965 0.4757; 0.8361 0.7503 0.4668; 0.6781 0.6669 0.7093; 0.8364 0.9156 0.7115", "Sc": "0.9978 0.1630 0.2243; 0.1602 0.4077 0.2292; 0.9937 0.4955 0.9679; 0.1569 0.7585 0.9672; 0.1595 0.9256 0.2280; 0.1536 0.7516 0.4728; 0.3320 0.0026 0.9699; 0.5090 0.2492 0.9780; 0.3417 0.0080 0.4715; 0.3323 0.1735 0.7244; 0.5104 0.4139 0.7229; 0.3280 0.4903 0.9694; 0.5073 0.7475 0.9666; 0.3311 0.6664 0.2214; 0.3335 0.4892 0.4726; 0.5076 0.7560 0.4747; 0.3291 0.6668 0.7204; 0.6801 0.0027 0.9677; 0.6711 0.1631 0.2353; 0.8255 0.4150 0.2259; 0.8352 0.7523 0.9696; 0.6705 0.6623 0.2288", "N": "0.9838 0.9961 0.2494; 0.1746 0.2370 0.2483; 0.9964 0.1655 0.4923; 0.1470 0.4096 0.4840; 0.9968 0.0036 0.7257; 0.1488 0.2540 0.7275; 0.9949 0.1682 0.9750; 0.1571 0.4005 0.9863; 0.9938 0.5112 0.2412; 0.1533 0.7500 0.2347; 0.9854 0.6592 0.4896; 0.1571 0.9287 0.4863; 0.9962 0.5008 0.7271; 0.1497 0.7587 0.7285; 0.9980 0.6640 0.9858; 0.1526 0.9319 0.9841; 0.3517 0.0098 0.2322; 0.4928 0.2545 0.2369; 0.3358 0.1834 0.4879; 0.5143 0.4093 0.4878; 0.3336 0.9921 0.7312; 0.5171 0.2415 0.7370; 0.3201 0.1775 0.9831; 0.5140 0.4220 0.9836; 0.3400 0.4896 0.2336; 0.5010 0.7624 0.2346; 0.3313 0.6654 0.4839; 0.5156 0.9262 0.4967; 0.3188 0.4877 0.7298; 0.5159 0.7525 0.7298; 0.3291 0.6659 0.9788; 0.5071 0.9192 0.9799; 0.6725 0.9859 0.2430; 0.8352 0.2502 0.2538; 0.6678 0.1640 0.4856; 0.8326 0.4150 0.4903; 0.6765 0.0015 0.7281; 0.8321 0.2505 0.7219; 0.6851 0.1712 0.9895; 0.8215 0.4064 0.9785; 0.6530 0.4929 0.2478; 0.8441 0.7553 0.2415; 0.6806 0.6606 0.4851; 0.8347 0.9136 0.4904; 0.6827 0.5071 0.7288; 0.8345 0.7525 0.7281; 0.6729 0.6522 0.9862; 0.8513 0.9226 0.9862"}}, "notes_on_the_results": {"doubts": ["In LDA, the wurtzite phase flattened into the non-polar layered structure. It ended with a mean buckling of 0.0 Å, 24 columns flat, and its atoms 0.11 Å rms sideways from their sites.", "In r²SCAN no saddle was found near the free path's top, so it has no value there.", "The free path's top lies at 0.52 eV a cell in PET-MAD and 0.98 in r²SCAN+rVV10, where an atom has moved 0.18 Å from the path. So the search is a poor guide here, and it wasn't tested that this saddle still joins the two states."]}, "run_times": ["one route's r²SCAN+rVV10 relaxations and elastic bands in our DFT code, with starts and steps from PET-MAD (96 atoms): 764 s on 4 vCPUs (AMD EPYC).", "a search for paths with PET-MAD, and its r²SCAN+rVV10 saddles in our DFT code, 2 runs (96 atoms): 1,876 to 5,731 s each on 16 vCPUs (AMD EPYC).", "r²SCAN+rVV10 single points in our DFT code, with a search for lower electronic states and Bader charges (96 atoms): 412 s on 16 vCPUs (AMD EPYC).", "the phases, bands and saddle relaxed again in r²SCAN, in our DFT code, with steps from PET-MAD (96 atoms): 865 s on 8 vCPUs (AMD EPYC).", "r²SCAN single points in our DFT code, with a search for lower electronic states (96 atoms): 179 s on 16 vCPUs (AMD EPYC).", "the phases, bands and saddle relaxed again in PBEsol, in our DFT code, with steps from PET-MAD (96 atoms): 506 s on 8 vCPUs (AMD EPYC).", "PBEsol single points in our DFT code, with a search for lower electronic states (96 atoms): 53 s on 16 vCPUs (AMD EPYC).", "the phases, bands and saddle relaxed again in LDA, in our DFT code, with steps from PET-MAD (96 atoms): 186 s on 8 vCPUs (AMD EPYC).", "LDA single points in our DFT code, with a search for lower electronic states (96 atoms): 31 s on 16 vCPUs (AMD EPYC).", "HSE06 single points in our DFT code, with a search for lower electronic states (96 atoms): 62 s on one H200.", "r²SCAN+rVV10 single points in our DFT code, with a search for lower electronic states and Berry phases (96 atoms): 420 s on 8 vCPUs (AMD EPYC).", "r²SCAN single points in our DFT code, with a search for lower electronic states and Berry phases (96 atoms): 258 s on 16 vCPUs (AMD EPYC).", "PBEsol single points in our DFT code, with a search for lower electronic states and Berry phases (96 atoms): 68 s on 16 vCPUs (AMD EPYC)."]}